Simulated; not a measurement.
{"formula": "Na3Y3NpSe8", "space_group": "R-3m", "property": "Mössbauer parameters", "of": {"nucleus": "237Np"}, "method": {"name": "r²SCAN+rVV10", "program": "dft", "known_error": "In our tests its isomer shifts missed 6 measured ones by 6 mm/s on average, of a range of 92."}, "notes": ["The parameters are for atoms at rest. They are calculated with harder PAW data than usual. Velocities are for the γ ray of 59.54 keV. The coupling is eQVzz, for the ground level's tabulated quadrupole moment Q of +3886 mb (Stone, IAEA, INDC(NDS)-0833, 2021).", "The isomer shift is against NpAl₂, from the density at the nucleus by a straight line that is fitted to the measured shifts of 6 sites. So few sites, of which only one is in a metal, make the known error itself unsure. The one of Np(VI) was missed by 16 mm/s when it was left out of the fit. We haven't compared this nucleus's calculated couplings with measured ones.", "Spin–orbit coupling is left out, which can move the gradients at and beside Np. In our tests it moved some heavy elements' by next to nothing, and Bi's in Bi₂Se₃ by over half.", "The gradients are those of the magnetic state, whose order, uneven filling of the orbitals or slight distortion can give a site a gradient or an asymmetry that the structure's symmetry forbids.", "The remaining notes are on the crystal's structure and ground state.", "A partly filled 5f shell has several states in r²SCAN, and a calculation can end in one that is up to 0.1 eV per atom above the lowest, with another gap and another ranking of the magnetic orders.", "The ground state's moments on neptunium are the spins alone, without the orbital moments that spin–orbit coupling brings. The real moments on neptunium, and their order, may be quite different, or they may vanish.", "r²SCAN puts the filled 5f levels of neptunium too high and the empty ones too low, so the real gap may be much wider than r²SCAN's.", "With spin–orbit coupling a gap in r²SCAN+rVV10 is usually too narrow, so it needn't be nearer the real one than the gap without.", "r²SCAN+rVV10 can choose the wrong magnetic order, or give one to a crystal that really has none."], "caution": "The crystal's structure or ground state is in some doubt; see the notes after the results.", "structure": {"cell": {"a": 8.235, "c": 20.565}, "sites": [["Na", "9d", 0.5, 0, 0.5], ["Y", "9e", 0.5, 0, 0], ["Np", "3a", 0, 0, 0], ["Se", "6c", 0, 0, 0.2555], ["Se", "18h", 0.1653, 0.8347, 0.0767]], "relaxed_in": "r²SCAN+rVV10", "starting_structure": "a calculated one from the Alexandria database"}, "values": {"sites": {"Np": {"isomer_shift_mm_per_s": -2, "quadrupole_coupling_mm_per_s": null}}}, "ground_state": {"method": "r²SCAN+rVV10", "program": "dft", "energy_above_hull_meV_per_atom": 25, "magnetic_order": "antiferromagnetic"}, "notes_on_the_results": {"notes": ["At Np the calculation gives a quadrupole coupling eQVzz of +24.15 mm/s, from Vzz = +12.3 at 51° to its shortest bond (to Se) and η = 0.62, with Vzz in 10²¹ V/m².", "No quadrupole coupling is given as a value, since the f shell may be partly filled, and this calculation can't be relied on for which of its orbitals are filled.", "No hyperfine field is given, since at Np it usually comes mostly from the 5f electrons' orbital moment, which needs spin–orbit coupling.", "The remaining notes are on the crystal's structure and ground state.", "The ground state's band edges weren't searched for again with spin–orbit coupling, so its gap with that may be too wide."]}, "run_times": {"this_property": ["r²SCAN+rVV10 single point with electric field gradients (30 atoms, 60 k-points, spin-polarised, 800 eV cutoff): 59 min on 32 vCPUs (Intel Xeon)."]}}